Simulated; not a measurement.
{"formula": "BaTb2S4", "space_group": "Pnma", "property": "point defect", "of": {"defect": "Cl on S's site", "site": ["S", "4c", 0.4791, 0.25, 0.2827]}, "method": {"name": "HSE06 supercell at one k-point, with the atoms held where r²SCAN+rVV10 left them after a search in PBEsol, and corrected for its size", "program": "VASP 6.6.1, with our DFT code for the band gap and the permittivities, and pydefect 0.10.1 for the correction"}, "notes": ["Charges from +1 to −1 were calculated, in a supercell of 84 atoms whose images lie 12.1 Å apart. There, at one mean-value k-point, away from Γ, VASP relaxed twelve defect structures with PBEsol, and then, with r²SCAN+rVV10, the best at each charge that the defect held. A relaxation stops, often at its first step in the second functional, once it is predicted to gain under 4 meV more in the first or 8 meV in the second, and that gain is counted. One that runs out of steps may have up to 50 meV left. The size correction (after Kumagai and Oba) uses a static permittivity of 13.7 to 15.5 by axis. Of three sites it is on the one that is lowest at a charge of +1, by 0.19 and 0.23 eV in PBEsol. Its other charges were started only there, and on another site its levels may differ. Of the four sites that S has, only three were calculated.", "Only the nearest neighbours are listed, so longer bonds may be left out.", "The remaining notes are on the crystal's structure and ground state.", "Tb is calculated as trivalent, with its 4f electrons held in the core, so their moment and levels are left out. Its PAW file is pslibrary's, regenerated with an added f projector that was set by agreement with VASP.", "The gap in r²SCAN+rVV10 is usually too narrow, but the 4f levels that are left out, above all Pr's and Tb's, can really lie inside a wide gap, and make the real one narrower still."], "caution": "Some of these results are doubtful; see the notes after them.", "values": {"host_band_gap_eV": 2.58, "stable_charges": [1, 0], "transition_levels": [{"charges": "+1/0", "above_valence_band_eV": 2.55, "below_conduction_band_eV": 0.03, "kind": "shallow donor"}]}, "structure": {"cell": {"a": 12.22, "b": 4.044, "c": 14.525}, "sites": [["Ba", "4c", 0.2432, 0.25, 0.1614], ["Tb", "4c", 0.0697, 0.25, 0.392], ["Tb", "4c", 0.0781, 0.25, 0.8979], ["S", "4c", 0.0808, 0.25, 0.5781], ["S", "4c", 0.2916, 0.25, 0.8345], ["S", "4c", 0.3737, 0.25, 0.5229], ["S", "4c", 0.4791, 0.25, 0.2827]], "relaxed_in": "r²SCAN+rVV10", "starting_structure": "a calculated one from the Materials Project"}, "ground_state": {"method": "r²SCAN+rVV10", "program": "our DFT code", "energy_above_hull_meV_per_atom": 0, "magnetic_order_without_4f_moments": "none"}, "notes_on_the_results": {"notes": ["VASP then ran HSE06 on two of the defect's structures and on the perfect cell, with the atoms held. Those are the states that were stable in r²SCAN or might become so, and the hybrid hasn't tested any other charge. The valence-band top is the perfect cell's highest level, moved by r²SCAN's step from its k-point to the true top, and the gap of 2.6 eV is HSE06's by our DFT code. The 4f electrons of Tb are held in the core, so any band edge, level or trapping that they would bring is left out.", "As the Fermi level rises through the gap, the defect's charge goes from +1 to 0. (+1/0) is shallow: no deeper state of its electron was found, and a hydrogen-like model with a calculated band mass of 0.49 free-electron masses binds it by roughly 0.032 eV. No negative state was found to be stable in the gap.", "Counting from the valence-band top, the study from r²SCAN+rVV10's energies, in the same gap, has (+1/0) shallow, about 0.032 eV from the conduction-band bottom by a hydrogen-like model.", "At a charge of +1, it has 3 Tb at 2.84 to 2.95 Å and 2 Ba at 3.41 to 3.49 Å, where S had 3 Tb at 2.72 to 2.77 Å and 2 Ba at 3.33 to 3.38 Å.", "In HSE06 some of the charge is in a band at a charge of 0, so that state is left out.", "At a charge of −1 the extra electrons spread widely from each of the search's usual starting structures that settled in PBEsol, whose conduction band lies too low. So four distorted starting structures were relaxed again at a k-point where that band lies 0.69 eV higher. None gave a settled structure with those electrons localised in the gap. A DX centre isn't ruled out.", "These further numbers aren't settled. A state at a charge of 0 isn't counted, since some of the charge is in a band. If it is counted, then by HSE06's own states, at +1 and 0, (+1/0) lies 0.11 eV inside the conduction band. The energy of so spread an electron depends on the cell. At its one k-point, the perfect crystal's lowest empty level lies 0.29 eV above the conduction-band bottom, and the electron gains up to 0.06 eV by exchange with itself.", "A shallow level's depth isn't the hybrid's own, since the model takes its mass and permittivity from the study in r²SCAN. HSE06 often makes so wide a gap too narrow, by a few tenths of an eV or, in the widest, by over 2 eV, so levels may lie further from one edge or both than is given, and one just inside the true gap may be missed."], "on_the_method": {"known_error": "Twenty donors' levels were 0.13 eV from measured ones on average, but the eight deeper than 0.1 eV were 0.3 off and the worst 1.2."}}, "run_times": {"this_property": ["Our DFT code, r²SCAN single point (28 atoms, 12 k-points): 29 s on 4 vCPUs (Intel Xeon).", "Our DFT code, r²SCAN single point (28 atoms, 81 k-points): 12 s on 16 vCPUs (Intel Xeon).", "Our DFT code, r²SCAN single point with band energies (28 atoms, 12 k-points, bands at 45 k-points): 22 s on 16 vCPUs (Intel Xeon).", "Our DFT code, r²SCAN single point with band energies, 2 runs (28 atoms, bands at 4 k-points): 35 s (24 k-points) and 40 s (12 k-points) on 4 vCPUs (Intel Xeon).", "Our DFT code, HSE06 single point (28 atoms, 12 k-points): 2.6 min on 32 vCPUs (Intel Xeon).", "Our DFT code, r²SCAN DFPT Γ-point phonons, permittivity and Born charges with their ground state (28 atoms, 24 k-points, 160-point k-mesh for the field's response in a reduced basis): 34 min on 16 vCPUs (Intel Xeon).", "pydefect, finite-size charge corrections, 12 runs: 2 to 3 s each on 4 vCPUs (AMD EPYC), summing to 34 s.", "Its runs, timed or not, include those on the perfect crystal, and the semilocal search for the defect's structures."]}}